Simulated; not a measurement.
{"formula": "Ni2Si0.875Ge0.125O4", "space_group": "Fd-3m", "property": "random alloy", "of": {"alloy": "Ni2Si1-xGexO4", "x": 0.125}, "method": {"name": "r²SCAN+U (U = 2.4 eV on Ni) on a special quasirandom cell of 112 atoms, at 0 K and without the entropy of mixing; the gap is HSE06's without spin–orbit coupling, from that cell's highest filled level to its lowest empty one", "program": "The DFT code, and icet 4.0 for the arrangement", "known_error": "In our tests on 44 magnetic insulators of 3d metals, HSE06 missed the measured gap, mostly an edge of absorption, by 0.7 eV on average, and was usually too wide."}, "notes": ["The gap is that of one small arrangement, whose outermost levels may lie on a few atoms, so it can differ in a larger cell.", "In our tests two codes' mixing energies differed by up to 1.3 meV per atom, which here would be 0.08 eV in the interaction parameter.", "r²SCAN+U can choose the wrong magnetic order for an end member, or give one to a crystal that really has none.", "The cell holds only 2 Ge atoms, so it is a rough stand-in for a random alloy.", "The distances are means over each shared site's 4 nearest atoms."], "structure": {"origin_choice": 2, "cell": {"a": 8.079}, "sites": [["Ni", "16c", 0, 0, 0], [{"Si": 0.875, "Ge": 0.125}, "8b", 0.375, 0.375, 0.375], ["O", "32e", 0.2556, 0.2556, 0.2556]], "relaxed_in": "r²SCAN+U", "starting_structure": "one between the relaxed Ni2SiO4 and Ni2GeO4, both begun in the structure of Ni2SiO4, which is a measured one from the Crystallography Open Database"}, "values": {"band_gap_eV": 4.91, "mixing_energy_meV_per_atom": 0.8, "interaction_parameter_eV_per_shared_site": 0.052, "formation_energy_eV_per_atom": -1.99, "net_spin_moment_μB_per_atom": 0.0, "mean_sizes_of_spin_moments_in_atomic_spheres_μB": {"Ni": 1.7, "O": 0.07}, "density_g_per_cm3": 5.42, "volume_Å3_per_atom": 9.42, "volume_above_vegards_law_percent": 0.0, "mean_nearest_neighbour_distances_Å": {"Si–O": 1.66, "Ge–O": 1.77}}, "ground_state": {"method": "r²SCAN+U", "program": "dft", "energy_above_hull_meV_per_atom": 1}, "notes_on_the_results": {"notes": ["The cell's spins were started in the antiferromagnetic order that was found for Ni2SiO4. No other start was tried, so a lower state may exist, and a real alloy's spins may be disordered. The mixing energy is taken from each end member's own lowest state, which for Ni2GeO4 is antiferromagnetic.", "The structure is the supercell's average, in Ni2SiO4's symmetry, and the atoms lie up to 0.10 Å from its sites. A learned potential took the relaxation's first steps, and DFT finished it.", "The formation energy is relative to Ni's fitted energy, diamond Si, diamond Ge and O₂'s fitted energy."]}, "run_times": {"this_property": ["r²SCAN+U single point, 11 runs: from 3 s (14 atoms, 4×4×4 k-mesh, light settings) to 70 s (28 atoms, 216 k-points, spin-polarised) on 4 vCPUs, summing to 2.9 min.", "r²SCAN+U relaxation (14 atoms, 4×4×4 k-mesh, spin-polarised, 5 steps): 9 s on 4 vCPUs (Intel Xeon 6975P-C).", "r²SCAN+U single point with band energies (28 atoms, 216 k-points, bands at 43 k-points, spin-polarised): 48 s on 16 vCPUs (AMD EPYC).", "r²SCAN+U single point with band energies (28 atoms, 216 k-points, bands at 6 k-points, spin-polarised): 56 s on 4 vCPUs (Intel Xeon 6975P-C).", "The learned potential PET-OMat, first guess at the structure, which DFT may not use (14 atoms): 9 s on 4 vCPUs (AMD EPYC).", "r²SCAN+U single point, 9 runs: from 5 s (14 atoms, 4×4×4 k-mesh, light settings) to 20 s (28 atoms, 32 k-points, spin-polarised, light settings) on 4 vCPUs (AMD EPYC), summing to 1.7 min.", "r²SCAN+U single point, 2 runs (spin-polarised): 21 s (28 atoms, 216 k-points) and 6.2 min (112 atoms, 48 k-points) on 16 vCPUs (AMD EPYC).", "r²SCAN+U relaxation (14 atoms, 4×4×4 k-mesh, spin-polarised, 5 steps): 12 s on 4 vCPUs (AMD EPYC).", "r²SCAN+U relaxation (112 atoms, 12 k-points, spin-polarised, 4 steps): 2.8 min on 16 vCPUs (AMD EPYC).", "r²SCAN+U single point with band energies, 5 runs (spin-polarised): from 18 s (28 atoms, 216 k-points, bands at 6 k-points) to 9.3 min (112 atoms, 48 k-points, bands at 40 k-points) on 16 vCPUs (AMD EPYC), summing to 27 min.", "The learned potential PET-OMat, relaxations of the shaken end members, with the choice of their supercell (112 atoms): 47 s on 4 vCPUs (AMD EPYC).", "icet and the learned potential PET-OMat, search for a special quasirandom structure, and its relaxation to start DFT from (112 atoms): 27 s on 4 vCPUs (Intel Xeon).", "HSE06 single point (112 atoms, 4 k-points, spin-polarised): 2.4 min on 32 vCPUs (AMD EPYC).", "Together these used 12 vCPU-hours.", "Its runs, timed or not, include those on its pure end members."]}}